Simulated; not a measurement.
{"formula": "Ag5F", "space_group": "Cmmm", "property": "plasma frequency and Fermi velocity", "method": {"name": "r²SCAN", "program": "The DFT code and BoltzTraP2 26.3.1", "known_error": "In our tests on 28 metals, its plasma frequencies missed the measured ones by 13% in the median and were mostly too high, most of all in the magnets Fe and FeSn, at 1.7 and 2.6 times the measured."}, "notes": ["BoltzTraP2 interpolated the bands from 360 irreducible k-points. The sums over the Fermi surface are at 300 K, without spin–orbit coupling. The plasma frequency is Drude's, unscreened. All electrons are taken to have one mean free path λ, which isn't calculated. Correlations that make electrons heavier are left out."], "structure": {"cell": {"a": 4.865, "b": 13.767, "c": 2.909}, "sites": [["Ag", "2a", 0, 0, 0], ["Ag", "4i", 0, 0.3613, 0], ["Ag", "4j", 0, 0.1844, 0.5], ["F", "2c", 0.5, 0, 0.5]], "relaxed_in": "r²SCAN", "starting_structure": "a calculated one from the Alexandria database"}, "values": {"plasma_frequency_eV": 6.06, "rms_fermi_velocity_1e5_m_per_s": 9.96, "resistivity_times_mean_free_path_1e-16_ohm_m2": 13.9, "lowest_plasma_frequency_eV": 4.98, "highest_plasma_frequency_eV": 7.16, "resistivity_times_mean_free_path_along_best_axis_1e-16_ohm_m2": 9.49, "resistivity_times_mean_free_path_along_worst_axis_1e-16_ohm_m2": 20.8}, "ground_state": {"method": "r²SCAN", "program": "dft", "energy_above_hull_meV_per_atom": 87, "magnetic_order": "none"}, "notes_on_the_results": {"notes": ["The plasma frequency is 7.16 eV along c, 5.83 along a and 4.98 along b, with a root mean square of 6.06. On their own k-mesh, these sums have 0.23 states per eV and atom at the Fermi level.", "The resistivity times λ is 9.49 × 10⁻¹⁶ Ω m² along c, 16.0 along a and 20.8 along b, with a harmonic mean of 13.9."]}, "run_times": {"this_property": ["r²SCAN single point with band energies, 2 runs (6 atoms, 432 k-points): 20 s (bands at 140 k-points) and 31 s (bands at 320 k-points) on 4 vCPUs (Intel Xeon).", "r²SCAN single point with band energies (6 atoms, 432 k-points, bands at 360 k-points): 7 s on 16 vCPUs (Intel Xeon).", "BoltzTraP2, band interpolation and Boltzmann transport, 2 runs (6 atoms, 4 bands): 8 s (360 irreducible k-points) and 10 s (140 irreducible k-points) on 4 vCPUs (Intel Xeon).", "Together these used 6.5 vCPU-minutes."]}}